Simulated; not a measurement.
{"formula": "Li2V(AsO4)(CO3)", "space_group": "P2_1/m", "property": "refractive index and optical absorption", "method": {"name": "r²SCAN by independent particles, moved to HSE06's gap, without excitons, local fields, phonons or spin–orbit coupling", "program": "dft", "known_error": "We have no test on magnets, and in our tests on 54 other crystals with direct gaps over 1.2 eV, it missed the refractive index measured below the gap by 3% on average."}, "notes": ["The onsets share the error of HSE06's gap. In our tests on seven magnetic oxides of Ti or V, HSE06's gap was 0.9 to 2.2 eV wider than the measured one.", "The remaining notes are on the crystal's structure and ground state.", "r²SCAN can choose the wrong magnetic order, or give one to a crystal that really has none."], "caution": "Some of these results are doubtful; see the notes after them.", "values": {"refractive_index_at_long_wavelengths": 1.69, "electronic_permittivity": 2.85, "refractive_index_at_589_nm": 1.71, "refractive_index_at_589_nm_by_polarisation": {"at 30° from a": 1.69, "along b": 1.69, "at 27° from c": 1.75}, "birefringence_at_long_wavelengths": 0.058, "birefringence_at_589_nm": 0.063, "abbe_number": 44, "onset_of_direct_absorption_at_1_per_μm_eV": 3.6, "onset_above_band_gap_eV": 0.42, "onset_of_direct_absorption_at_10_per_μm_eV": 5.52, "direct_absorption_at_589_nm_per_μm": 0, "efficiency_of_an_ideal_solar_cell_0.5_μm_thick_by_direct_absorption_percent": 0.7}, "structure": {"cell": {"a": 5.007, "b": 6.481, "c": 8.586, "beta": 93.56}, "sites": [["Li", "4f", 0.2197, 0.0066, 0.2908], ["V", "2e", 0.7984, 0.25, 0.1667], ["C", "2e", 0.7305, 0.25, 0.4472], ["As", "2e", 0.2855, 0.25, 0.9167], ["O", "2e", 0.1652, 0.25, 0.0972], ["O", "2e", 0.5333, 0.25, 0.3382], ["O", "2e", 0.6218, 0.25, 0.9426], ["O", "2e", 0.6914, 0.25, 0.5899], ["O", "2e", 0.9669, 0.25, 0.3927], ["O", "4f", 0.1712, 0.0466, 0.8105]], "relaxed_in": "r²SCAN", "starting_structure": "a calculated one from the Materials Project"}, "ground_state": {"method": "r²SCAN", "program": "dft", "energy_above_hull_meV_per_atom": 80, "magnetic_order": "antiferromagnetic"}, "notes_on_the_results": {"notes": ["Every transition is moved up by 2.27 eV, which makes the least direct gap 3.37 eV, as in HSE06. The band gap in HSE06 is 3.18 eV, and without phonons nothing is absorbed between the two.", "The transition across r²SCAN's least direct gap is forbidden or nearly so: its Kane energy 2|p|²/m is under 0.01 eV. No transition at that point up to 3.0 eV higher has a mean Kane energy of 1 eV.", "The polarisations' onsets lie close together: their spread, from where one reaches 1 per μm to where all do, is 0.08 eV.", "Up to 10 eV, the mean ε₂, smoothed by 0.1 eV, has peaks of 0.57 at 5.6 eV, 0.49 at 6.2 eV, 0.94 at 6.8 eV and 3.0 at 8.9 eV.", "Sunlight (AM1.5G) offers 1.1 mA/cm² above the band gap of 3.18 eV, of which a film 500 nm thick on a mirror, with no reflection at its front, absorbs 0.3 by direct transitions. With only the radiative loss of a perfect absorber with that gap, a film's efficiency would be 0.7%. That is as uncertain as the absorption near the edge.", "The shift exceeds the gap that it corrects, so the strength of the absorption near the edge is uncertain. Where that absorption is strong, the index is uncertain too, even at long wavelengths. In a magnet one shift for all transitions is crude, and those within an ion's own shell, which colour many such crystals, are missing.", "The remaining notes are on the crystal's structure and ground state.", "Without a U, the gap in r²SCAN of a compound with moments on an open d shell can be several times too narrow."]}, "run_times": {"this_property": ["HSE06 single point with band energies (48 atoms, 18 k-points, bands at 7 k-points, spin-polarised): 84 s on 32 vCPUs (Intel Xeon).", "r²SCAN single point with independent-particle optics (48 atoms, 72 k-points, 307 bands, k·p interpolation between the k-points, spin-polarised): 5.4 min on 16 vCPUs (Intel Xeon).", "r²SCAN single point with independent-particle optics (48 atoms, 72 k-points, 1 k-point for the optics, 79 empty bands, spin-polarised): 2.6 min on 16 vCPUs (Intel Xeon).", "Together these used 2.9 vCPU-hours."]}}